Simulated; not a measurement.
{"formula": "Hg3Bi4Sb2", "space_group": "P-1", "property": "plasma frequency and Fermi velocity", "method": {"name": "r²SCAN+rVV10", "program": "The DFT code and BoltzTraP2 26.3.1", "known_error": "In our tests on 28 metals, its plasma frequencies missed the measured ones by 13% in the median and were mostly too high, most of all in the magnets Fe and FeSn, at 1.7 and 2.6 times the measured."}, "notes": ["BoltzTraP2 interpolated the bands from 12501 irreducible k-points. The sums over the Fermi surface are at 300 K, without spin–orbit coupling. The plasma frequency is Drude's, unscreened. All electrons are taken to have one mean free path λ, which isn't calculated. Correlations that make electrons heavier are left out."], "structure": {"cell": {"a": 6.538, "b": 9.267, "c": 9.377, "alpha": 88.94, "beta": 80.73, "gamma": 79.89}, "sites": [["Hg", "2i", 0.0034, 0.3333, 0.171], ["Hg", "2i", 0.2468, 0.0145, 0.4959], ["Hg", "2i", 0.4964, 0.6723, 0.8326], ["Bi", "2i", -0.0216, 0.3429, 0.8296], ["Bi", "2i", -0.0149, 0.0101, 0.1653], ["Bi", "2i", 0.4287, 0.6741, 0.5026], ["Bi", "2i", 0.4451, 0.3315, 0.833], ["Sb", "2i", -0.0212, 0.6609, 0.4968], ["Sb", "2i", 0.4445, 0.9992, 0.1564]], "relaxed_in": "r²SCAN+rVV10", "starting_structure": "a calculated one from the Alexandria database"}, "values": {"plasma_frequency_eV": 3.78, "rms_fermi_velocity_1e5_m_per_s": 7.68, "resistivity_times_mean_free_path_1e-16_ohm_m2": 29.1, "lowest_plasma_frequency_eV": 2.31, "highest_plasma_frequency_eV": 4.66, "resistivity_times_mean_free_path_along_best_axis_1e-16_ohm_m2": 19.6, "resistivity_times_mean_free_path_along_worst_axis_1e-16_ohm_m2": 61.1}, "ground_state": {"method": "r²SCAN+rVV10", "program": "dft", "energy_above_hull_meV_per_atom": 56, "magnetic_order": "none"}, "notes_on_the_results": {"notes": ["The plasma frequency is 4.66 eV at 11° from the normal to the ac plane, 3.98 at 9° from the normal to the ab plane and 2.31 at 7° from a, with a root mean square of 3.78. On their own k-mesh, these sums have 0.28 states per eV and atom at the Fermi level.", "The resistivity times λ is 19.6 × 10⁻¹⁶ Ω m² at 10° from the normal to the ac plane, 28.1 at 7° from the normal to the ab plane and 61.1 at 7° from a, with a harmonic mean of 29.1.", "The remaining notes are on the crystal's structure and ground state.", "Spin–orbit coupling takes the ground state's density of states at the Fermi level from 0.29 to 0.36 per eV per atom."]}, "run_times": {"this_property": ["r²SCAN+rVV10 single point with band energies, 24 runs (18 atoms, 90 k-points): from 43 s (bands at 320 k-points) to 6.5 min (bands at 1,250 k-points) on 16 vCPUs, summing to 72 min.", "BoltzTraP2, band interpolation and Boltzmann transport, 4 runs (18 atoms, 9 bands): from 3 s (82 irreducible k-points) to 18 s (1,667 irreducible k-points) on 4 vCPUs (AMD EPYC), summing to 32 s.", "BoltzTraP2, band interpolation and Boltzmann transport, 2 runs (18 atoms, 9 bands): 40 s (4,484 irreducible k-points) and 5.7 min (12,501 irreducible k-points) on 32 vCPUs (AMD EPYC).", "Together these used 23 vCPU-hours."]}}